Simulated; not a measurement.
{"formula": "YScB12", "space_group": "P4/mmm", "property": "orbital make-up of the electronic states", "method": {"name": "r²SCAN, with Löwdin's projections of the states", "program": "our DFT code", "known_error": "In our tests on 61 crystals, our DFT code and VASP agreed within 0.05 eV on a centre and 1 point on a share nine times in ten, but another choice of orbitals often changes a share by 10 to 60% of itself, and typically moves a centre by 0.1 eV, or by 0.3 for an early metal's d and 0.7 for a metal's p."}, "notes": ["Our DFT code projects the states on free atoms' orbitals, made orthogonal by Löwdin's method, and our own script averages over energy, so counts and shares are approximate.", "A shell's centre is the mean energy of the middle 80% of its filled states, over all its element's atoms, and its marks are the means around their 10% and 90% points. Its count includes its share of the bonds, so a formally empty shell has one too.", "Energies are from the Fermi level, and states are counted down to −17 eV. A shell may have gaps between its marks, so its centre is a mean and needn't be a level. Weight in a distant band can pull a mark far out, and the centre too.", "Densities of states are of both spins, and are converged to about 5%, except beside narrow peaks and in dips. Those at the Fermi level are averaged over about 0.1 eV, so beside a steep edge they take in its tail.", "The rest of the states lies in shells that aren't named, such as most elements' outer s, or in no orbital, as between the atoms. Most metals' empty p shells aren't projected on, so their neighbours' counts and shares take in part of that weight.", "The d shells of Y and Sc are wide enough to take in part of the neighbours' states, so their weight in the filled states and at the Fermi level can be too high."], "structure": {"cell": {"a": 4.076, "c": 8.146}, "sites": [["Y", "1a", 0, 0, 0], ["Sc", "1b", 0, 0, 0.5], ["B", "2h", 0.5, 0.5, 0.1], ["B", "2h", 0.5, 0.5, 0.401], ["B", "8t", 0.1989, 0.5, 0.2512]], "relaxed_in": "r²SCAN", "starting_structure": "a calculated one from the Alexandria database"}, "values": {"filled_shells": {"Y 4d": {"electrons_per_atom": 1.6, "centre_eV": -4.75, "lower_mark_eV": -10.3, "upper_mark_eV": -0.5}, "Sc 3d": {"electrons_per_atom": 1.5, "centre_eV": -2.77, "lower_mark_eV": -8.1, "upper_mark_eV": -0.2}, "B 2p": {"electrons_per_atom": 2.5, "centre_eV": -6.13, "lower_mark_eV": -12.4, "upper_mark_eV": -2.8}}, "states_at_the_fermi_level_per_eV_per_atom": 0.15, "mean_states_per_eV_per_atom_in_ranges_from_the_fermi_level": {"−1.5 to 0 eV": 0.086, "−0.3 to 0 eV": 0.14, "0 to 0.3 eV": 0.16, "0 to 1.5 eV": 0.48}, "shares_at_the_fermi_level_percent": {"Sc 3d": 46, "B 2p": 32, "Y 4d": 18, "the rest": 4}, "states_at_the_fermi_level_per_eV_per_atom_of_its_element": {"Y 4d": 0.37, "Sc 3d": 0.96, "B 2p": 0.056}}, "ground_state": {"method": "r²SCAN", "program": "our DFT code", "energy_above_hull_meV_per_atom": 82, "magnetic_order": "none"}, "notes_on_the_results": {"notes": ["Within 1.5 eV of the Fermi level the density of states, per eV and atom and averaged over about 0.1 eV, is highest (1.00) at +1.15 eV. It stays above half of that from +0.83 to +1.48 eV. Within 1.5 eV of the Fermi level it is lowest (0.054) at −1.30 eV."]}, "run_times": {"this_property": ["Our DFT code, r²SCAN single point with density of states (14 atoms, 405 k-points, 2,048-point k-mesh for the density of states): 15 s on 16 vCPUs (Intel Xeon)."]}}